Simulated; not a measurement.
{"formula": "LaAu3Al7", "space_group": "R-3c", "property": "Mössbauer parameters", "of": {"nucleus": "197Au"}, "method": {"name": "r²SCAN", "program": "dft", "known_error": "Those of linear gold(I) were 11 to 38% too small, and those of square-planar gold(III) up to 1.9 mm/s off, most of all where the measured one is near zero."}, "notes": ["Spin–orbit coupling is left out, which can move the gradients at and beside Au. In our tests it moved some heavy elements' by next to nothing, and Bi's in Bi₂Se₃ by over half.", "The line was fitted to shifts from −1.47 to +2.45 mm/s, so one outside that range may be further off."], "structure": {"cell": {"a": 8.153, "c": 21.215}, "sites": [["La", "6b", 0, 0, 0], ["Au", "18e", 0.3208, 0, 0.25], ["Al", "6a", 0, 0, 0.25], ["Al", "36f", 0.0096, 0.2031, 0.1372]], "relaxed_in": "r²SCAN", "starting_structure": "a guess, made by putting other elements into another crystal's structure, and relaxing or resizing it with learned potentials"}, "values": {"sites": {"Au": {"isomer_shift_mm_per_s": null, "quadrupole_splitting_mm_per_s": -0.79, "Vzz_1e21_V_per_m2": -6.99, "asymmetry": 0.66, "Vzz_axis": "at 23° to its shortest bond (to Al)"}}}, "ground_state": {"method": "r²SCAN", "program": "dft", "energy_above_hull_meV_per_atom": 31, "magnetic_order": "none"}, "notes_on_the_results": {"notes": ["The parameters are for atoms at rest. Velocities are for the γ ray of 77.3 keV. The splitting has the sign of eQVzz, for the ground level's tabulated quadrupole moment Q of +547 mb (Stone, IAEA, INDC(NDS)-0833, 2021).", "At Au the isomer shift comes out as +4.56 mm/s.", "At Au, a coarser mesh of k-points changes the quadrupole splitting by 0.04 mm/s.", "By Löwdin's projections in the DFT code, Au's d orbitals hold 9.49 electrons, and dxy + dx²−y² − (dxz + dyz)/2 − dz² is 0.00, with z along the axis of Vzz. These counts move charge from anions to cations, so they compare only between sites with like neighbours, and to about 0.03 electron. A positive imbalance makes Vzz more positive, but uneven p orbitals, which aren't counted, often outweigh it.", "The isomer shift is against a source in Pt, from the density at the nucleus by a straight line that is fitted to the measured shifts of 12 sites. It misses those by nearly a fifth of their range, so the shift isn't given as a value."]}, "run_times": {"this_property": ["r²SCAN single point with electric field gradients (22 atoms, 448 k-points): 2.5 min on 4 vCPUs (Intel Xeon).", "r²SCAN single point with electric field gradients on a coarser k-mesh as a check (22 atoms, 6×6×6 k-mesh): 44 s on 4 vCPUs (Intel Xeon).", "r²SCAN single point (22 atoms, 6×6×6 k-mesh): 12 s on 16 vCPUs (AMD EPYC).", "Together these used 16 vCPU-minutes."]}}